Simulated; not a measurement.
{"formula": "RbAuS", "space_group": "Cmcm", "property": "electric field gradients and quadrupole couplings", "method": {"name": "r²SCAN+rVV10", "program": "dft", "known_error": "These runs use's own PAW data, which differ from the ground state's."}, "notes": ["The gradients are for atoms at rest. Vzz is the tensor's principal value of largest size. A coupling is the size of eQVzz/h, for the isotope's tabulated quadrupole moment Q (Stone, IAEA, INDC(NDS)-0833, 2021).", "Spin–orbit coupling is left out, which can move the gradients at and beside Au. In our tests it moved some heavy elements' by next to nothing, and Bi's in Bi₂Se₃ by over half.", "The remaining notes are on the crystal's structure and ground state.", "The gap in r²SCAN+rVV10 is typically 20 to 30% too narrow, by our tests.", "With spin–orbit coupling a gap in r²SCAN+rVV10 is usually too narrow, so it needn't be nearer the real one than the gap without."], "caution": "Some of these results are doubtful; see the notes after them.", "values": {"sites": {"Rb": {"Vzz_1e21_V_per_m2": -5.91, "asymmetry": 0.87, "isotope": "87Rb", "quadrupole_coupling_size_MHz": 19.1, "highest_NQR_line_MHz": 10.7}, "Au": {"Vzz_1e21_V_per_m2": -55.0, "asymmetry": 0.07, "Vzz_axis": "towards a neighbouring S", "isotope": "197Au", "quadrupole_coupling_size_MHz": 727, "highest_NQR_line_MHz": 364}, "S": {"Vzz_1e21_V_per_m2": -12.2, "asymmetry": 0.17, "isotope": "33S", "quadrupole_coupling_size_MHz": 20.5, "highest_NQR_line_MHz": 10.3}}}, "structure": {"cell": {"a": 6.547, "b": 8.117, "c": 6.502}, "sites": [["Rb", "4c", 0, 0.3756, 0.25], ["Au", "4a", 0, 0, 0], ["S", "4c", 0, 0.7962, 0.25]], "relaxed_in": "r²SCAN+rVV10", "starting_structure": "a measured one from the Crystallography Open Database"}, "ground_state": {"method": "r²SCAN+rVV10", "program": "dft", "energy_above_hull_meV_per_atom": 0, "magnetic_order": "none"}, "notes_on_the_results": {"notes": ["Among the atoms of Au, Vzz lies along 2 different directions.", "By Löwdin's projections in the DFT code, Au's d orbitals hold 9.70 electrons, and dxy + dx²−y² − (dxz + dyz)/2 − dz² is +0.26, with z along the axis of Vzz. These counts move charge from anions to cations, so they compare only between sites with like neighbours, and to about 0.03 electron. A positive imbalance makes Vzz more positive, but uneven p orbitals, which aren't counted, often outweigh it.", "The gradient at Au is less sure than the known error says. Those of linear gold(I) were 11 to 38% too small, and those of square-planar gold(III) up to 1.9 mm/s off, most of all where the measured one is near zero.", "Where the asymmetry is near 1, Vzz's sign and axis say little.", "The remaining notes are on the crystal's structure and ground state.", "Learned potentials relaxed some other structures of this formula and put them higher, and DFT didn't calculate them, so one may still be lower."]}, "run_times": {"this_property": ["r²SCAN+rVV10 single point with electric field gradients (6 atoms, 216 k-points): 24 s on 4 vCPUs (Intel Xeon).", "r²SCAN+rVV10 single point (6 atoms, 216 k-points): 14 s on 4 vCPUs (AMD EPYC).", "Together these used 2.5 vCPU-minutes."]}}